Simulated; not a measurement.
{"formula": "YScMg2Ag4", "space_group": "R-3m", "property": "electric field gradients and quadrupole couplings", "method": {"name": "r²SCAN", "program": "dft", "known_error": "In our tests on 74 crystals, 83 quadrupole couplings of various elements lay typically 10% from the measured ones, and within 25% four times in five, though small ones can be far off."}, "notes": ["The gradients are for atoms at rest. Vzz is the tensor's principal value of largest size. A coupling is the size of eQVzz/h, for the isotope's tabulated quadrupole moment Q (Stone, IAEA, INDC(NDS)-0833, 2021). A site's number counts its element's sites in the structure's order."], "values": {"sites": {"Y": {"Vzz_1e21_V_per_m2": -0.41, "asymmetry": 0.0}, "Sc": {"Vzz_1e21_V_per_m2": -0.24, "asymmetry": 0.0, "Vzz_axis": "along c (towards a neighbouring Ag)", "isotope": "45Sc", "quadrupole_coupling_size_MHz": 1.29, "highest_NQR_line_MHz": 0.277}, "Mg": {"Vzz_1e21_V_per_m2": 0.14, "asymmetry": 0.0, "isotope": "25Mg", "quadrupole_coupling_size_MHz": 0.686, "highest_NQR_line_MHz": 0.206}, "Ag1": {"Vzz_1e21_V_per_m2": 0.83, "asymmetry": 0.0}, "Ag2": {"Vzz_1e21_V_per_m2": null}}}, "structure": {"cell": {"a": 4.816, "c": 23.899}, "sites": [["Y", "3a", 0, 0, 0], ["Sc", "3b", 0, 0, 0.5], ["Mg", "6c", 0, 0, 0.2478], ["Ag", "6c", 0, 0, 0.1278], ["Ag", "6c", 0, 0, 0.3806]], "relaxed_in": "r²SCAN", "starting_structure": "a calculated one from the Alexandria database"}, "ground_state": {"method": "r²SCAN", "program": "dft", "energy_above_hull_meV_per_atom": 4, "magnetic_order": "none"}, "notes_on_the_results": {"notes": ["In 10²¹ V/m², Vzz comes out as +0.01 (asymmetry 0.00) at Ag2. That isn't given as a value, since it changes much with the k-points.", "At Y, Mg and Ag1, a coarser mesh of k-points may change the gradient by up to a quarter, or by 0.04 × 10²¹ V/m² where it is small."]}, "run_times": {"this_property": ["r²SCAN single point with electric field gradients, 2 runs (8 atoms): 9 s (1,323 k-points) and 18 s (2,916 k-points) on 16 vCPUs (AMD EPYC)."]}}